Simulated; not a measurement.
{"property": "core-level binding energies and their shifts (XPS)", "surface": "α-cristobalite SiO₂(101) with 4.9 single silanols per nm²", "species": "What this step leaves on the surface.", "step": "First ligand exchange, on α-cristobalite SiO₂(101) with 4.9 single silanols per nm²: Hf(NEtMe)₄ binds at O–H and loses NEtMe as HNEtMe", "equation": "O–H* + Hf(NEtMe)₄ → O–Hf(NEtMe)₃* + HNEtMe", "notation": "A star marks what is bound to the surface. NEtMe is ethylmethylamido.", "molecules": ["Hf(NEtMe)₄, tetrakis(ethylmethylamido)hafnium (TEMAH)", "HNEtMe, ethylmethylamine"], "structure_from": "r²SCAN+rVV10 in our DFT code relaxed it, after a search with a learned potential. In that functional the step's energy is -2.04 eV, where a negative one is downhill. That doesn't show that the step occurs, and the product may have lower forms.", "series": ["Core levels after a step on several surfaces: Hf(NEtMe)₄ binds at X–H and loses NEtMe as HNEtMe, changing the surface", "Core levels after a step on α-cristobalite SiO₂(101) with 4.9 single silanols per nm²: M(NEtMe)₄ binds at O–H and loses NEtMe as HNEtMe, changing the central atom M", "Core levels after a step on α-cristobalite SiO₂(101) with 4.9 single silanols per nm²: HfL₄ binds at O–H and loses L as HL, changing the ligand L", "Core levels after a step on α-cristobalite SiO₂(101) with 4.9 single silanols per nm²: Hf(NEtMe)₄ loses one NEtMe after another, the first as it arrives from the gas, changing the number of ligands already lost"], "slab": "The slab was cut from the bulk crystal, with two sheets of tetrahedra. Its lowest layers are held at the bulk's places, and their cut bonds are capped with H. Its top was annealed with the learned potential PET-MAD-S 1.6, and r²SCAN+rVV10 then chose among several forms. Here its cell has 64 O, 32 Si, 39 H, Hf, 9 C and 3 N in all, on 1.63 nm², which makes 0.61 of the added species per nm².", "definition": "A binding energy is the energy that takes one electron out of that atom's core shell, with the other electrons relaxed and the nuclei held, as in the main line of an X-ray photoelectron spectrum (XPS). It counts from the clean face's vacuum level, with the substrate's own lines held where they are on the clean face, as spectra are aligned in practice. A measured spectrum counts from the sample's Fermi level, and so lies several eV lower, so it's the distances between the lines here, the substrate's included, that compare with one. A shift is this line less the other, so that a positive one is a higher binding energy. Its initial-state part is the change in the depth of the shell's Kohn–Sham level without a hole, and its final-state part is the rest, which is negative where the hole is better screened. Satellites, multiplets and vibrations are left out.", "method": "Plane-wave PAW DFT in VASP 6.6.1, in r²SCAN, HSE06 and PBEsol, all on that one structure, with a cutoff of 450 eV, real-space projectors, Gaussian smearing of 0.05 eV, the Γ point, and the Coulomb kernel cut off across the vacuum. The PAW files are O, Si_GW, H, Hf_sv_GW, C and N_GW. Each energy is the difference of two self-consistent total energies, with and without the hole (ΔSCF). The hole is spherical and has no spin, and the rest of the core is frozen. The runs have no spin. The electron leaves the slab. Our own classical correction turns the thin slab, with a hole in every cell, into a thick solid with one hole. It treats the hole as a charge in a layered dielectric (after Komsa and Pasquarello, Phys. Rev. Lett. 110, 095505, 2013), whose permittivity is the slab's own answer to a field in r²SCAN. With a hole the bands' fillings are held, with few or no empty bands, so VASP's warnings of too few bands and of their order are expected. The energy is minimised until a step gains under 3 meV, or for at most 16 steps (twice, if those still gain over 30), in PBEsol from the ground state's orbitals, and then in each other functional from the last one's. That aims at the state which grows out of the ground state, though where the hole pulls an empty level down, electrons can drift into it. Charges are Bader's, from critic2, and count the hole's own. They're only a rough guide to a shift, since a hole makes its atom's basin swell, and the border between two atoms of one element moves easily. So a species' gain of Bader electrons overstates what the hole draws from the slab, most of all where its atom is bonded to the surface. A bond here is a distance within about 0.4 Å of the sum of two covalent radii.", "scale": "The calculation gives only differences, so each functional is made to match one measured line of each element, which no shift depends on: Hf 4f7/2 at 14.2 eV from the Fermi level in hafnium (as given by the X-Ray Data Booklet), with HSE06 made to match r²SCAN on HfCl4 gas instead; N 1s at 405.52 eV in NH3 gas (as given by Jana and Herbert, 2023); C 1s at 290.84 eV in CH4 gas (as given by Wang and Chong, 2025); O 1s at 539.9 eV in H2O gas (as given by Ozaki et al., 2016); Si 2p3/2 at 107.1 eV in SiH4 gas (our estimate from the 107.3 eV that Ozaki et al., 2016 give for Si 2p, which we take for the doublet's centre). ", "known_errors": "Our lab check was on OH, water and small molecules on oxides, half of them on TiO₂. r²SCAN missed 14 measured shifts between two lines of one element in one sample by 0.30 eV on average, or 11% of their mean size (HSE06 by 0.31 eV and PBEsol by 0.29 eV), and by 1.1 at most, and had the right sign in 14 of the 14 of 0.2 eV or more. It missed 4 distances between lines of unlike elements by 0.34 eV on average, or 0.16% (HSE06 by 0.26 eV and PBEsol by 0.53 eV), and by 0.5 at most. That met our own marks. It had no case like this one, with such a species on this sort of substrate, so these values' errors may be larger. A transition metal's own line in a compound is less sure: r²SCAN missed 6 measured shifts of Ti, Cr, Fe and Co between gases by 0.45 eV on average, or 18% (HSE06 by 0.30 eV). The scale of Hf is set in a metallic crystal, and carries over to other materials less well. On such scales r²SCAN's binding energies of gases were off from measurements by -0.1 to +0.1 eV for Sn, -1.2 to -0.3 eV for Ti, -1.1 to -0.3 eV for Cr, +0.3 to +0.4 eV for Fe and +0.2 to +0.9 eV for Co (at most 0.3%), and no other element was tested. A distance between such a line and another element's has that error too, and shifts between like compounds should be surer. On the molecules by which we chose the PAW files, r²SCAN's shifts differed on average from those of all-electron PySCF, whose whole core relaxes, by 0.04 eV for Hf (2%; 3 molecules; 0.25 eV in the final-state part alone), 0.04 eV for N (1%; 8 molecules; 0.02 eV in the final-state part alone), 0.05 eV for C (1%; 10 molecules; 0.03 eV in the final-state part alone), 0.03 eV for O (2%; 8 molecules; 0.05 eV in the final-state part alone) and 0.18 eV for Si (7%; 6 molecules; 0.11 eV in the final-state part alone). In tests on a few insulators and semiconductors, a line moved by 0.03 eV on average and 0.16 at most with the holes twice as far apart, at the same coverage (21 holes, in PBEsol); by 0.03 eV on average and 0.10 at most with a thicker slab (9 holes, in PBEsol); by 0.01 eV on average and 0.08 at most with a finer k-mesh (15 holes, in PBEsol); by 0.03 eV on average and 0.13 at most with a cutoff of 600 eV and exact projectors (9 holes, in r²SCAN). Between our thin slabs of one compound, the distance of the substrate's own lines from each other varies by up to about 0.4 eV (0.7 in SrTiO₃). No shift of a surface species from a free molecule was checked against measurements, and such a one also has the error of the face's vacuum level. The lines are for this coverage, and include the field of the species in the other cells. In three PBEsol tests outside metals, a quarter of the coverage moved a line by 0.14 to 0.37 eV, or 14 to 27% of the species' change to the vacuum level. A line also depends on its structure: bonds 0.02 Å shorter moved one molecule's Hf 4f by 0.22 eV.", "doubts_on_the_structure": ["Each line's atom is described by its bonds in the structure that was used."], "substrate": {"about": "Its own lines are of a hole on one atom near the clean slab's middle, which is only 4 Å under its outermost atoms, moved by their initial-state shifts to the mean of that element's atoms there.", "binding_energy_eV": {"Si 2p3/2": {"r²SCAN": 108.64, "HSE06": 108.69, "PBEsol": 108.4}, "O 1s": {"r²SCAN": 537.97, "HSE06": 537.95, "PBEsol": 537.94}}, "electronic_permittivity_in_the_slab's_middle_in_r²SCAN": 2.2, "change_of_the_vacuum_level_from_the_clean_face's_in_r²SCAN_eV": -0.43}, "lines": [{"line": "Hf 4f7/2", "atom": "Hf1", "which_is": "Hf in C9H24HfN3, bonded to 3 N, and to 2 O of the surface", "atoms_like_it_with_itself": 1, "bond_lengths_ang": {"N": [2.03, 2.04, 2.11], "surface O": [1.99, 2.53]}, "height_over_the_clean_face's_outermost_heavy_atom_ang": 1.4, "binding_energy_eV": {"r²SCAN": 20.91, "HSE06": 20.92, "PBEsol": 20.6}, "shifts": [{"from": "free Hf(NEtMe)4's Hf bonded to 4 N", "eV": {"r²SCAN": 0.77, "HSE06": 0.79, "PBEsol": 0.74}, "initial-state_part_in_r²SCAN_eV": 1.18, "final-state_part_in_r²SCAN_eV": -0.41}], "in_r²SCAN": {"bader_charge_without_and_with_the_hole_e": [2.43, 2.46], "species'_gain_of_bader_electrons_with_the_hole": 0.21, "correction_for_the_hole's_images_already_included_eV": 2.24}}, {"line": "N 1s", "atom": "N2", "which_is": "N in C9H24HfN3, bonded to 2 C and Hf", "atoms_like_it_with_itself": 3, "bond_lengths_ang": {"C": [1.45, 1.45], "Hf": [2.04]}, "height_over_the_clean_face's_outermost_heavy_atom_ang": 2.4, "binding_energy_eV": {"r²SCAN": 402.93, "HSE06": 402.99, "PBEsol": 403.12}, "shifts": [{"from": "free Hf(NEtMe)4's N bonded to 2 C and Hf", "eV": {"r²SCAN": 0.18, "HSE06": 0.18, "PBEsol": 0.18}, "initial-state_part_in_r²SCAN_eV": 0.62, "final-state_part_in_r²SCAN_eV": -0.44}], "in_r²SCAN": {"bader_charge_without_and_with_the_hole_e": [-1.29, -1.2], "species'_gain_of_bader_electrons_with_the_hole": 0.12, "range_of_the_like_atoms'_initial-state_shifts_from_this_one_eV": [-0.21, 0.16], "correction_for_the_hole's_images_already_included_eV": 2.28}}, {"line": "C 1s", "atom": "C3", "which_is": "C in C9H24HfN3, bonded to 3 H and N", "atoms_like_it_with_itself": 3, "bond_lengths_ang": {"H": [1.09, 1.1, 1.1], "N": [1.46]}, "height_over_the_clean_face's_outermost_heavy_atom_ang": 1.1, "binding_energy_eV": {"r²SCAN": 290.55, "HSE06": 290.58, "PBEsol": 290.49}, "shifts": [{"from": "free Hf(NEtMe)4's C bonded to 3 H and N (the mean of 4 such atoms, at 290.79 eV in r²SCAN, which lie from 290.73 to 290.92)", "eV": {"r²SCAN": -0.24, "HSE06": -0.24, "PBEsol": -0.27}, "initial-state_part_in_r²SCAN_eV": 0.34, "final-state_part_in_r²SCAN_eV": -0.58}], "in_r²SCAN": {"bader_charge_without_and_with_the_hole_e": [0.36, -0.79], "species'_gain_of_bader_electrons_with_the_hole": 0.09, "range_of_the_like_atoms'_initial-state_shifts_from_this_one_eV": [-0.06, 0.28], "correction_for_the_hole's_images_already_included_eV": 2.2}}, {"line": "C 1s", "atom": "C4", "which_is": "C in C9H24HfN3, bonded to 2 H, N and C", "atoms_like_it_with_itself": 3, "bond_lengths_ang": {"H": [1.1, 1.1], "N": [1.45], "C": [1.52]}, "height_over_the_clean_face's_outermost_heavy_atom_ang": 2.6, "binding_energy_eV": {"r²SCAN": 290.81, "HSE06": 290.84, "PBEsol": 290.82}, "shifts": [{"from": "free Hf(NEtMe)4's C bonded to 2 H, N and C", "eV": {"r²SCAN": -0.01, "HSE06": -0.02, "PBEsol": -0.01}, "initial-state_part_in_r²SCAN_eV": 0.5, "final-state_part_in_r²SCAN_eV": -0.51}], "in_r²SCAN": {"bader_charge_without_and_with_the_hole_e": [0.39, -0.72], "species'_gain_of_bader_electrons_with_the_hole": 0.09, "range_of_the_like_atoms'_initial-state_shifts_from_this_one_eV": [-0.14, 0.1], "correction_for_the_hole's_images_already_included_eV": 2.29}}, {"line": "C 1s", "atom": "C5", "which_is": "C in C9H24HfN3, bonded to 3 H and C", "atoms_like_it_with_itself": 3, "bond_lengths_ang": {"H": [1.09, 1.09, 1.09], "C": [1.52]}, "height_over_the_clean_face's_outermost_heavy_atom_ang": 1.7, "binding_energy_eV": {"r²SCAN": 289.91, "HSE06": 289.92, "PBEsol": 289.88}, "shifts": [{"from": "free Hf(NEtMe)4's C bonded to 3 H and C", "eV": {"r²SCAN": -0.19, "HSE06": -0.2, "PBEsol": -0.23}, "initial-state_part_in_r²SCAN_eV": 0.42, "final-state_part_in_r²SCAN_eV": -0.61}], "in_r²SCAN": {"bader_charge_without_and_with_the_hole_e": [0.0, -1.14], "species'_gain_of_bader_electrons_with_the_hole": 0.06, "range_of_the_like_atoms'_initial-state_shifts_from_this_one_eV": [-0.21, 0.02], "correction_for_the_hole's_images_already_included_eV": 2.24}}, {"line": "O 1s", "atom": "O6", "which_is": "surface O bonded to H and Si, and to Hf of the species", "atoms_like_it_with_itself": 1, "bond_lengths_ang": {"H": [0.97], "Si": [1.65], "species Hf": [2.53]}, "height_over_the_clean_face's_outermost_heavy_atom_ang": 0.1, "binding_energy_eV": {"r²SCAN": 538.92, "HSE06": 538.92, "PBEsol": 538.81}, "shifts": [{"from": "the substrate's own line", "eV": {"r²SCAN": 0.95, "HSE06": 0.97, "PBEsol": 0.87}, "initial-state_part_in_r²SCAN_eV": 0.82, "final-state_part_in_r²SCAN_eV": 0.13}], "in_r²SCAN": {"bader_charge_without_and_with_the_hole_e": [-1.47, null], "correction_for_the_hole's_images_already_included_eV": 2.12}}, {"line": "O 1s", "atom": "O7", "which_is": "surface O bonded to Si, and to Hf of the species", "atoms_like_it_with_itself": 1, "bond_lengths_ang": {"Si": [1.59], "species Hf": [1.99]}, "height_over_the_clean_face's_outermost_heavy_atom_ang": -0.4, "binding_energy_eV": {"r²SCAN": 536.33, "HSE06": 536.31, "PBEsol": 536.36}, "shifts": [{"from": "the substrate's own line", "eV": {"r²SCAN": -1.64, "HSE06": -1.64, "PBEsol": -1.58}, "initial-state_part_in_r²SCAN_eV": -0.95, "final-state_part_in_r²SCAN_eV": -0.69}], "in_r²SCAN": {"bader_charge_without_and_with_the_hole_e": [-1.49, -0.84], "correction_for_the_hole's_images_already_included_eV": 2.12}}], "agreement_of_the_functionals": {"shifts_whose_sign_they_agree_on": 6, "shifts_whose_sign_they_disagree_on": 0, "other_shifts_within_0.1_eV_of_zero_in_one_or_more": 1, "their_mean_span": "0.04 eV, or 7% of the shifts' mean size"}, "clean_face's_top_atoms'_binding_energies_in_r²SCAN_eV": ["O bonded to H and Si, 0.3 Å deep: 538.52", "O bonded to 2 Si, 1.3 Å deep: 538.13", "O bonded to 2 Si, 1.9 Å deep: 538.04", "O bonded to 2 Si, 2.9 Å deep: 537.98"], "structure": {"about": "In Å, with z along the outward normal. The atoms with lines are numbered, and the rest of the species and the slab's nearest atoms follow.", "cell_ang": [[12.857, 0.0, 0.0], [-2.052, 12.692, 0.0], [0.0, 0.0, 23.0]], "atoms": ["Hf1 0.00 0.00 0.00", "N2 1.11 -1.32 1.08", "C3 1.58 2.82 -0.21", "C4 0.89 -2.74 1.26", "C5 -0.18 -3.27 0.32", "O6 2.17 -0.08 -1.30", "O7 -0.87 -0.48 -1.72", "C -0.78 3.48 1.94", "C 0.28 2.40 1.77", "N 0.50 2.02 0.36", "H -1.75 3.11 1.61", "H -0.54 4.36 1.34", "H -0.86 3.79 2.98", "H 1.24 2.74 2.19", "H -0.02 1.53 2.36", "H 1.42 3.89 -0.01", "H 1.61 2.73 -1.30", "H 2.56 2.55 0.19", "C -3.95 -0.69 0.23", "C -2.95 0.42 0.51", "N -1.70 -0.05 1.11", "C -1.85 -0.48 2.48", "H -4.27 -1.20 1.15", "H -3.52 -1.44 -0.44", "H -4.85 -0.29 -0.25", "H -2.71 0.92 -0.43", "H -3.41 1.18 1.16", "H -0.89 -0.81 2.88", "H -2.55 -1.32 2.58", "H -2.22 0.34 3.12", "C 2.21 -0.82 1.88", "H -0.34 -4.34 0.46", "H 0.12 -3.11 -0.72", "H -1.14 -2.76 0.49", "H 1.83 -3.29 1.08", "H 0.61 -2.95 2.31", "H 3.16 -1.33 1.64", "H 2.04 -0.97 2.96", "H 2.36 0.25 1.72", "H 2.52 -0.93 -1.03", "Si -1.19 -1.12 -3.14", "Si 2.56 0.53 -2.78", "H -0.75 2.67 -0.63", "H -3.79 2.68 -1.30", "O 1.26 1.39 -3.17", "O -0.72 -0.05 -4.29", "O -1.46 3.05 -1.25", "O -0.37 -2.50 -3.32", "O 2.79 -0.65 -3.84", "O 3.85 1.50 -2.67", "O -2.75 -1.53 -3.39", "O 0.12 4.70 -2.67", "O 2.73 -3.62 -1.66", "O -5.27 -1.70 -2.68", "O -4.70 2.71 -1.64", "H 3.65 -3.64 -1.34", "O -1.56 -4.84 -2.68", "Si -0.50 -4.07 -3.64", "O 2.65 4.84 -3.36", "O -4.11 0.65 -3.23", "O 0.97 -4.69 -3.36", "Si -1.15 3.70 -2.69", "Si 0.05 1.37 -4.25"]}, "run_times": ["the ground state of a slab in VASP, in PBEsol and then r²SCAN and then HSE06, with its answer to a field (148 atoms): 2,633 s on 16 vCPUs (AMD EPYC).", "a core hole of a slab in VASP, in PBEsol and then r²SCAN and then HSE06, 7 runs (148 atoms): 789 to 1,582 s each on 16 vCPUs (AMD EPYC, Intel Xeon)."]}